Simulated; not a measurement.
{"formula": "K2Pb3Cl8", "space_group": "C2/m", "property": "effective masses", "method": {"name": "r²SCAN+rVV10 without spin–orbit coupling or phonons, as the bare bands' conductivity masses, averaged over each edge's carriers at 300 K", "program": "The DFT code and BoltzTraP2 26.3.1"}, "notes": ["A carrier's mass is the harmonic mean over directions.", "The distance to the next band is the least at one k-point, among the states within 0.1 eV of the edge.", "Spin–orbit coupling on its heavy atoms can change the masses markedly.", "Coordinates of k are in the reciprocal axes of the conventional cell.", "The remaining notes are on the crystal's structure and ground state.", "Without spin–orbit coupling, the gap in r²SCAN+rVV10 of a halide of Tl or Pb is typically about 10% too narrow.", "With spin–orbit coupling a gap in r²SCAN+rVV10 is usually too narrow, so it needn't be nearer the real one than the gap without."], "caution": "Some of these results are doubtful; see the notes after them.", "structure": {"cell": {"a": 15.239, "b": 8.548, "c": 7.221, "beta": 109.54}, "sites": [["K", "4i", 0.2686, 0, 0.8422], ["Pb", "2a", 0, 0, 0], ["Pb", "4h", 0, 0.2614, 0.5], ["Cl", "4i", 0.1125, 0, 0.4153], ["Cl", "4i", 0.3848, 0, 0.5604], ["Cl", "8j", 0.1164, 0.2295, 0.905]], "relaxed_in": "r²SCAN+rVV10", "starting_structure": "a calculated one from the Open Quantum Materials Database"}, "values": {"electron_mass_mₑ": 0.65, "electron_masses_by_direction_mₑ": {"along b": 0.4, "at 5° from c": 0.69, "at 5° from the normal to the bc plane": 1.5}, "electron_density_of_states_mass_mₑ": 0.71, "effective_density_of_conduction_states_at_300_K_per_cm3": 1.5e+19, "conduction_bottom_at": "zone-boundary point k = (1, 0, 0)", "distance_to_the_next_conduction_band_eV": 0.79, "hole_mass_mₑ": 4.6, "hole_masses_by_direction_mₑ": {"at 12° from c": 3.2, "at 12° from the normal to the bc plane": 5.5, "along b": 6.2}, "hole_density_of_states_mass_mₑ": 6.3, "effective_density_of_valence_states_at_300_K_per_cm3": 3.9e+20, "valence_top_at": "near k = (0, 0.3, 0)", "distance_to_the_next_valence_band_eV": 0.0}, "ground_state": {"method": "r²SCAN+rVV10", "program": "dft", "energy_above_hull_meV_per_atom": 71, "magnetic_order": "none"}, "notes_on_the_results": {"on_the_method": {"known_error": "We have no test on bands as narrow as its holes', whose masses depend strongly on the functional, and whose real carriers often hop as small polarons."}}, "run_times": {"this_property": ["r²SCAN+rVV10 single point with band energies, 5 runs (13 atoms, 24 k-points): from 10 s (bands at 40 k-points) to 32 s (bands at 320 k-points) on 16 vCPUs, summing to 1.7 min.", "r²SCAN+rVV10 single point with band energies (13 atoms, 24 k-points, bands at 1 k-point): 19 s on 4 vCPUs (Intel Xeon).", "BoltzTraP2, band interpolation and Boltzmann transport (13 atoms, 4 bands, 542 irreducible k-points): 5 s on 4 vCPUs (Intel Xeon).", "Together these used 29 vCPU-minutes."]}}